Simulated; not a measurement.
{"formula": "Pt(NH3)2Cl2", "space_group": "P4/mnc", "property": "Bader charges", "method": {"name": "r²SCAN+rVV10, with Bader's analysis of the density", "program": "our DFT code", "known_error": "In our tests on over 100 crystals, our DFT code's and VASP's mean charges of an element differed by 0.01 e in the median, and by about 0.3 e at most, in perchlorates, where our DFT code's match a calculation with all the electrons."}, "notes": ["Sites are numbered by element in the order of the structure's list, and are given only where an element's atoms differ by 0.05 e or more.", "A Bader charge is not an oxidation state: in a salt it's usually smaller, and in an alloy it also counts how the atoms share the space.", "Our own script averages the atoms' charges, and gives any maximum of the density on a bond between two like atoms of a non-metal or metalloid to those atoms.", "The values leave out spin–orbit coupling."], "caution": "The crystal's structure or ground state is in some doubt; see the notes after the results.", "values": {"mean_charges_e": {"Pt": 0.66, "N": -1.06, "H": 0.43, "Cl": -0.57}, "charges_of_unlike_sites_e": {"Pt1": 0.74, "Pt2": 0.59}, "mean_basin_volumes_Å3": {"Pt": 18.1, "N": 12.7, "H": 3.6, "Cl": 29.9}}, "structure": {"cell": {"a": 8.992, "c": 6.266}, "sites": [["Pt", "2a", 0, 0, 0], ["Pt", "2b", 0, 0, 0.5], ["N", "8h", 0.0646, 0.2181, 0], ["H", "8h", 0.0226, 0.7093, 0], ["H", "16i", 0.127, 0.2414, 0.1311], ["Cl", "8h", 0.2471, 0.5564, 0]], "relaxed_in": "r²SCAN+rVV10", "starting_structure": "a measured one from the Crystallography Open Database"}, "ground_state": {"method": "r²SCAN+rVV10", "program": "our DFT code", "energy_above_hull_meV_per_atom": 62, "magnetic_order": "none"}, "notes_on_the_results": {"notes": ["The remaining notes are on the crystal's structure and ground state.", "In our tests on crystals of molecules, so narrow a gap in r²SCAN+rVV10 was typically 25 to 40% narrower than HSE06's."]}, "run_times": {"this_property": ["Our DFT code, r²SCAN+rVV10 single point with Bader charges (44 atoms, 72 k-points): 18 s on 16 vCPUs (Intel Xeon)."]}}